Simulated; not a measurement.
{"formula": "YbZn2As2", "space_group": "P-3m1", "property": "surface energy and work function", "of": {"face": "(1 0 -1 0)", "termination": "half a plane of Yb, with ZnAs at 1.20 Å beneath it as cut"}, "method": {"name": "r²SCAN on a slab", "program": "dft", "known_error": "In our r²SCAN tests, work functions were 0.2 eV too low on average and up to 0.7 (37 faces of 16 crystals), and five elements' mean surface energies within 21% of measurement; compounds' are untested."}, "notes": ["The surface stress is rough: in our test on one face of a metal, it went from 0.8 to 1.9 N/m with the mesh and the thickness.", "The cut leaves half of one plane on each side, and a face that ends in a whole plane can have very different values.", "The cut breaks 10.6 Yb–As (2.96 Å), 10.6 Yb–Zn (3.46 Å) and 7.1 Zn–As (2.51 Å) bonds per nm², besides 3.5 Zn–Zn (3.02 Å) contacts, for the two new faces together.", "The slab is bare and stoichiometric. A learned potential (PET-OMat) chose its cut and starting positions, from which r²SCAN relaxed it. A reconstruction may have been missed, and no other thickness was tried.", "The values leave out spin–orbit coupling.", "The remaining notes are on the crystal's structure and ground state.", "r²SCAN binds trivalent Yb too weakly, by about 0.6 eV for each Yb atom beyond its usual error, and divalent YbCl₂ by 0.4, in our tests against measurement."], "caution": "The crystal's structure or ground state is in some doubt; see the notes after the results.", "structure": {"cell": {"a": 4.155, "c": 6.818}, "sites": [["Yb", "1a", 0, 0, 0], ["Zn", "2d", "1/3", "2/3", 0.365], ["As", "2d", "1/3", "2/3", 0.7444]], "relaxed_in": "r²SCAN", "starting_structure": "a calculated one from the Materials Project", "slab": {"atoms": 40, "thickness_A": 14.4, "surface_cell": {"a": 7.98, "b": 7.98, "gamma": 62.7}}}, "values": {"surface_energy_J_per_m2": 0.88, "work_function_eV": 2.26, "tensile_surface_stress_averaged_over_directions_N_per_m": -0.4, "outer_atoms_move_out_from_slab_middle_A": {"Yb": -0.26}}, "ground_state": {"method": "r²SCAN", "program": "dft", "energy_above_hull_meV_per_atom": 0, "magnetic_order": "none"}, "notes_on_the_results": {"notes": ["Another cut of this face gives 1.0 J/m², as the mean of its two sides.", "Another cut of this face gives 1.12 J/m², as the mean of its two sides.", "The remaining notes are on the crystal's structure and ground state.", "r²SCAN puts ytterbium's filled 4f states too high, which often closes a gap. In that functional the crystal's electrons nearly fill whole bands, so the real one may well be a semiconductor.", "Spin–orbit coupling takes the ground state's density of states at the Fermi level from 0.14 to 1.52 per eV per atom. So large a change may come from a sharp peak, and is then unreliable."]}, "run_times": {"this_property": ["The learned potential PET-OMat, first guess at the structure, which DFT may not use (5 atoms): 8 s on 4 vCPUs (AMD EPYC).", "The learned potential PET-OMat, screening and relaxations of candidate slabs, 3 runs (at most 112 atoms): from 25 s (1 face) to 2.2 min (12 faces) on 16 vCPUs, summing to 3.4 min.", "r²SCAN relaxation in a fixed cell, 5 runs (cell with vacuum): from 7 s (15 atoms, 81 k-points, 5 steps) to 5.6 min (40 atoms, 25 k-points, 11 steps) on 16 vCPUs, summing to 9.7 min.", "r²SCAN single point, 7 runs: from 7 s (15 atoms, 169 k-points, cell with vacuum) to 5.2 min (40 atoms, 49 k-points, cell with vacuum) on 16 vCPUs, summing to 8.9 min.", "r²SCAN single point, 2 runs (5 atoms): 20 s (1,690 k-points) and 88 s (1,976 k-points) on 4 vCPUs (Intel Xeon).", "Together these used 6.0 vCPU-hours.", "These runs were for 5 cuts of its faces together."]}}